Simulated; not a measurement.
{"formula": "K2PbBe2F8", "space_group": "R-3m", "property": "pair of antisites", "of": {"defect": "K and Pb on each other's sites", "charge": 0}, "method": {"name": "r²SCAN supercell, relaxed in a fixed cell", "program": "dft", "known_error": "It wasn't checked against measurement; in our tests larger cells changed it by up to 0.52 eV, and may change it by more where the two atoms aren't neighbours or leave their sites."}, "notes": ["Two nearby atoms of unlike elements, from among Be, K and Pb, were exchanged in a supercell of 78 atoms that repeats every 10.7 Å, and all atoms were relaxed in the fixed cell.", "Only the neutral defect was calculated, though in a crystal with a gap a charged one may cost less.", "The values leave out spin–orbit coupling.", "The remaining notes are on the crystal's structure and ground state.", "Without spin–orbit coupling, the gap in r²SCAN of a halide of Tl or Pb is typically about 10% too narrow.", "With spin–orbit coupling a gap in r²SCAN is usually too narrow, so it needn't be nearer the real one than the gap without."], "values": {"energy_to_exchange_two_nearby_atoms_eV": 0.35}, "structure": {"cell": {"a": 5.401, "c": 20.465}, "sites": [["K", "6c", 0, 0, 0.2025], ["Pb", "3a", 0, 0, 0], ["Be", "6c", 0, 0, 0.403], ["F", "6c", 0, 0, 0.3279], ["F", "18h", 0.1566, 0.8434, 0.5717]], "relaxed_in": "r²SCAN", "starting_structure": "a measured one from the Crystallography Open Database"}, "ground_state": {"method": "r²SCAN", "program": "dft", "energy_above_hull_meV_per_atom": 0, "magnetic_order": "none"}, "notes_on_the_results": {"notes": ["The cheapest pair is K–Pb (4.11 Å), whose exchange takes 0.35 eV.", "The mean distance to the atoms that were nearest to each site goes from 2.76 to 2.67 Å with Pb on K's site (10 F, which end at 2.38 to 2.81 Å) and from 2.55 to 2.65 Å with K on Pb's site (6 F). The distances that shorten by 0.4 Å or more, to under 3.6 Å, are 4 F–Pb from 3.12 to 2.61 Å and 4 F–Pb from 3.12 to 2.67 Å.", "The crystal's gap in r²SCAN is 6.14 eV, and the swap leaves no level deep in it, and no free electrons or holes.", "The swap is set against the supercell relaxed without it, which lies 0.15 eV under the undistorted crystal. A learned potential (PET-OMat) gave DFT its first guesses. It finds the crystal itself ready to distort, as DFT does, so it didn't look for other minima, and one may be lower. Also relaxed: K–Pb (4.14 Å), 0.02 eV higher. Further pairs were relaxed only with that potential, which puts Be–K (3.36 Å) and Be–Pb (3.43 Å) higher, though it can misrank them."]}, "run_times": {"this_property": ["The learned potential PET-OMat, relaxations of a supercell with an antisite pair (78 atoms, 4 defect positions): 2.8 min on 16 vCPUs (AMD EPYC).", "r²SCAN relaxation in a fixed cell, 3 runs (78 atoms, 8 k-points): from 37 s (6 steps) to 51 s (5 steps) on 16 vCPUs (Intel Xeon), summing to 2.2 min.", "r²SCAN single point, 7 runs (78 atoms): from 43 s (8 k-points, spin-polarised) to 85 s (18 k-points) on 16 vCPUs (Intel Xeon), summing to 6.8 min.", "r²SCAN single point, 2 runs (13 atoms): 12 s (48 k-points) and 15 s (108 k-points) on 4 vCPUs (Intel Xeon).", "Together these used 3.2 vCPU-hours.", "Its runs, timed or not, include those on the perfect crystal."]}}